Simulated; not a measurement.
{"material": "amorphous Zr₅₀Ta₁₉Ti₁₇Al₁₄ oxide", "nominal_atomic_percent": {"Al": 4.63, "O": 66.94, "Ta": 6.28, "Ti": 5.62, "Zr": 16.53}, "how_its_cells_were_made": "The learned potential PET-MAD-S 1.6 cooled 6 melts of about 99 atoms (starting temperature 3200 to 4300 K) at 71 to 96 K/ps, with its pressure corrected to DFT's, to 45% of their starting temperature, and then to 300 K in a few ps. VASP, in r²SCAN+rVV10 without spin, then relaxed each glass's atoms and volume at 0 K. Springs kept the hot anions from pairing. So fast a quench leaves more disorder than a real glass has, and the composition may really crystallise or unmix.", "cell": "Number 1 of 6. One cell's values scatter about the glass's.", "atoms_in_the_cell": {"Al": 4, "O": 65, "Ta": 6, "Ti": 6, "Zr": 16}, "structure": {"method": "A learned potential's quench, last relaxed in r²SCAN+rVV10 by our DFT code.", "cubic_cell_side_angstrom": 10.665, "positions_angstrom": {"Al": [[1.51, 7.94, 6.49], [9.88, 6.66, 4.9], [7.08, 10.32, 6.55], [8.53, 3.7, 10.46]], "O": [[9.34, 4.15, 8.69], [7.44, 4.66, 3.35], [5.75, 6.33, 2.42], [3.34, 1.21, 0.48], [6.25, 2.51, 3.74], [4.27, 3.68, 2.64], [6.82, 10.38, 10.4], [3.38, 8.49, 4.45], [5.34, 0.04, 6.79], [2.41, 3.71, 8.5], [7.04, 0.24, 4.77], [7.52, 5.15, 0.61], [0.84, 7.55, 8.12], [9.68, 5.69, 1.9], [1.2, 0.68, 5.3], [10.14, 2.53, 3.89], [4.57, 9.72, 1.12], [8.6, 3.5, 6.1], [3.26, 5.7, 3.78], [1.66, 2.03, 2.39], [2.39, 9.49, 6.79], [10.39, 5.05, 4.34], [8.95, 6.47, 6.44], [5.7, 7.58, 10.48], [7.64, 8.02, 1.58], [9.51, 7.59, 9.62], [7.04, 3.76, 9.3], [5.83, 1.66, 1.35], [5.12, 1.93, 9.16], [4.45, 3.33, 5.55], [7.45, 6.52, 8.63], [9.76, 9.84, 3.76], [10.32, 3.59, 0.25], [8.54, 7.15, 3.85], [7.6, 0.08, 2.32], [0.17, 10.18, 8.0], [2.69, 6.56, 6.5], [6.32, 2.97, 7.04], [2.95, 1.32, 7.42], [0.42, 7.8, 5.22], [9.28, 9.86, 10.21], [4.55, 4.99, 8.26], [4.94, 4.57, 0.52], [7.73, 8.84, 5.7], [3.64, 7.72, 1.88], [1.71, 4.68, 1.84], [1.79, 3.28, 5.02], [5.74, 9.13, 3.26], [8.7, 1.97, 9.59], [0.19, 2.34, 7.35], [1.92, 10.16, 2.47], [5.12, 8.05, 6.52], [10.34, 0.74, 1.45], [3.02, 6.37, 10.49], [1.08, 1.71, 9.89], [8.13, 2.78, 1.31], [8.08, 0.91, 7.24], [0.78, 5.32, 9.42], [1.59, 9.55, 10.49], [6.05, 5.79, 5.59], [0.42, 4.94, 6.91], [4.25, 10.02, 9.28], [4.17, 0.66, 3.6], [7.09, 9.04, 8.03], [3.6, 7.8, 8.57]], "Ta": [[4.16, 9.43, 7.45], [1.59, 0.79, 0.84], [5.11, 0.7, 10.54], [8.04, 2.65, 7.83], [0.06, 3.63, 5.59], [0.58, 3.38, 9.08]], "Ti": [[8.04, 6.15, 2.28], [0.09, 9.08, 9.38], [6.12, 0.7, 3.31], [1.32, 0.67, 7.06], [5.72, 7.98, 1.76], [3.58, 9.49, 3.01]], "Zr": [[6.29, 3.66, 1.87], [9.84, 6.12, 8.25], [0.0, 3.97, 2.27], [7.63, 8.5, 9.86], [5.95, 5.42, 9.69], [3.39, 2.59, 3.95], [3.46, 8.41, 10.5], [2.58, 5.89, 8.54], [7.98, 9.15, 3.67], [7.06, 7.28, 6.75], [0.28, 0.67, 3.54], [4.11, 6.69, 5.13], [8.46, 0.81, 0.61], [3.49, 5.52, 1.79], [6.65, 3.87, 5.19], [4.22, 2.91, 7.62]]}}, "density": {"method": "The volume that VASP's r²SCAN+rVV10 gave after the learned potential's quench.", "known_error": "It was 4% from the measured density (root mean square) in 45 oxide glasses and dense films.", "g_per_cm3": 5.45}, "thermal_conductivity": {"method": "Calculated by the harmonic theory of Allen and Feldman, in r²SCAN+rVV10 without spin, by our plane-wave PAW DFT code. That relaxed the cell's atoms again at its volume, to 0.003 eV/Å, and found its force constants by perturbation theory, at 500 eV and Γ. They were interpolated to 4×4×4 wavevectors, with the long-ranged forces of the Born charges. A mode's diffusivity sums its couplings to the others by the heat flux, and we gave that sum's delta function a Gaussian's standard deviation of 1.2 meV, which is four spacings of the lower half of the modes. The modes have Bose–Einstein statistics, and the structure is frozen at every temperature. Anharmonicity, the long free paths of sound waves, any electrons' heat and a film's interfaces are left out.", "known_error": "It usually reads low, and it failed its check on films. For about 55 bulk oxide glasses at room temperature, it gave a median 0.8 of the measured value, and 0.65 to 1.1 for eight in ten. About a quarter of those were measured as diffusivities, which we multiplied by our own heat capacities. For 19 oxide and nitride films the median was 0.8 too, but that range was 0.5 to 1.6, and it predicted the changes between one laboratory's films no better than assuming none. In–Zn and In–Ga–Zn oxides read 0.45 to 0.75, and no oxide of Hf or Zr could be checked. Other temperatures are nearly unchecked, and the cold values can be much lower still, as Si₃N₄'s was at 100 K.", "at_300_k_w_per_m_k": 0.926, "along_x_y_and_z_at_300_k_w_per_m_k": [0.911, 0.917, 0.95], "by_temperature_w_per_m_k": {"100 K": 0.439, "150 K": 0.623, "200 K": 0.758, "250 K": 0.855, "300 K": 0.926, "400 K": 1.02, "500 K": 1.07, "600 K": 1.1}}, "dielectric_response": {"method": "Perturbation theory in r²SCAN+rVV10 by our DFT code, on a shifted 2×2×2 mesh, with the ions' part from the harmonic modes at Γ. One soft mode can dominate that part in a cell.", "known_error": "These weren't themselves checked against measurements. In 356 oxide cells both constants were a median 2% above those of a method in VASP, whose static constant erred by about 25% against measured oxides. That one was 1.6 to 1.8 times too high for five of nine films with much La or Zr, and only 0.4 to 0.6 of the four highest measured constants, those of Nb₂O₅, SrTa₂O₆, LaLuO₃ and a bismuth borate.", "electronic_dielectric_constant": 4.52, "static_dielectric_constant": 22.8, "mean_born_charges_e": {"Al": 3.05, "O": -2.51, "Ta": 6.24, "Ti": 4.75, "Zr": 5.33}}, "run_times": ["r²SCAN+rVV10 relaxation, perturbation theory with a field and Allen–Feldman sums in our DFT code (97 atoms): 469 s on 16 vCPUs (AMD EPYC)."]}